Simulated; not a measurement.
{"material": "P4/mmm CoPt(101) on Fm-3m LaMg₃(111)", "family": "joints between two conductors", "design": {"substrate": "LaMg3", "film": "CoPt", "fit": 1}, "method": "One abrupt interface between two stoichiometric slabs in vacuum, at 0 K, with the film strained to the substrate. Indices are on the axes of each space group's standard setting. Each crystal was relaxed beforehand in r²SCAN+rVV10 in VASP. The learned potential PET-MAD ranked its faces and endings, and with D3 chose the arrangement, and but for magnetic metals and some other magnets set the film's thinning and inner displacements and each slab's far face, which DFT holds as they are. r²SCAN+rVV10 in our DFT code (PAW, 480 eV, dipole correction) relaxed up to 6 Å on each side of the interface, and the same atoms of each slab alone, for up to three pairs of endings. The values are those of the pair with the highest work of separation less the cost of its two cuts, which is the potential's less what the bare slabs gain in DFT.", "check_against_measurements": {"summary": "The works were compared with published values for 30 pairs. The 6 pairs of solid elements, whose values rest on estimated surface energies, were 0.27 J/m² off (root mean square), but the 24 of a metal on a carbide, nitride or boride, mostly measured as liquid drops and then raised by 28% (the median by which the solid metals' calculated surface energies exceed their liquids' measured surface tensions), were 1.3 J/m² too high on average, and their differences hardly beat predicting none (1.15 against 1.26 J/m²). The work functions of 41 faces, nearly all of elements, were 0.31 eV off, and 0.11 eV too low on average. Works between other compounds, and the distance, are unchecked. About a fifth of the library was added after this comparison: most of its magnets, ordered alloys and semimetals, every crystal of over 24 atoms, and those with Pr, Nd or a noble gas.", "properties": {"work of separation": {"bar": "missed, with an error in a change of 1.18 J/m², against a bar of 0.45 and 1.44 for predicting no change", "least_change_taken_as_resolved": "1.45 J/m²"}, "contact potential": {"bar": "missed, with an error in a change of 0.41 eV, against a bar of 0.30 and 0.82 for predicting no change", "least_change_taken_as_resolved": "0.45 eV"}}}, "warnings": ["Nothing tests how far the two crystals would react in time, or whether this interface could be grown. Other faces, endings or oxygen contents can give very different values."], "substrate": {"formula": "LaMg3", "space_group": "Fm-3m", "lattice_lengths_A": [7.47, 7.47, 7.47], "face": "(111)", "cells_in_the_ending": 1, "outer_planes_before_relaxing": "Mg, La at 1.1 Å, Mg at 2.2 Å", "on_the_relaxed_bare_face": "each element's outermost atom lies at a depth of 0.0 Å for Mg and 1.0 Å for La", "bare_work_function_eV": 3.74}, "film": {"formula": "CoPt", "space_group": "P4/mmm", "lattice_lengths_A": [2.672, 2.672, 3.711], "face": "(101)", "cells_in_the_ending": 1, "outer_planes_before_relaxing": "CoPt, CoPt at 2.2 Å", "on_the_relaxed_bare_face": "each element's outermost atom lies at a depth of 0.0 Å for Pt and 0.1 Å for Co", "note": "The lattice lengths are the unstrained crystal's, and the bare levels the strained film's.", "bare_work_function_eV": 5.15}, "fit": "2 cells of CoPt(101) on 1 of LaMg₃(111), with [11-1] along [10-1], in 24.2 Å² and 36 atoms; the film is strained by +0.0% and −1.2% in the plane and +0.6% along its normal", "values": {"work_of_separation_J_per_m2": 3.15, "shortest_distance_across_A": 2.56, "contact_potential_eV": 1.41}, "standard_errors": {"work_of_separation_J_per_m2": 0.03, "contact_potential_eV": 0.66, "shortest_distance_across_A": 0.09}, "definitions": {"work_of_separation_J_per_m2": "The energy to part the interface into two relaxed slabs, with the film still strained.", "shortest_distance_across_A": "The shortest distance between an atom of the substrate and one of the film.", "contact_potential_eV": "The film's work function less the substrate's, on the bare faces that join.", "standard_errors": "Rough allowances for tied endings, a field in a slab, charge in r²SCAN's bands or a semimetal's gap on the k-mesh. They aren't statistical, and leave out the method's own error."}, "search": ["the learned potential PET-MAD, with D3's dispersion, relaxed 48 placings of 3 pairs of endings, and has a work of separation of 3.77 J/m² for this one", "LaMg₃ ends, before relaxing and in one cell of its face, in Mg, La at 1.1 Å, Mg at 2.2 Å", "CoPt ends, before relaxing and in one cell of its face, in CoPt, CoPt at 2.2 Å", "CoPt's (101) is (111) on the fcc-like axes that are often used for it", "the potential has no spin, and was given Ni in place of Co", "in the search, ferromagnetic CoPt kept its bulk's structure throughout"], "other_endings": ["in the same DFT with LaMg₃ ending in La, Mg at 1.1 Å, Mg at 2.2 Å, which ranks 0.03 J/m² behind: contact potential +2.74 eV and work of separation 3.09 J/m², with a bare work function of 2.41 eV for LaMg₃ and Co–La nearest across (its joined cell's furthest atom, of Co, moved 0.39 Å)", "in the same DFT with LaMg₃ ending in Mg, Mg at 1.1 Å, Mg at 2.2 Å, which ranks 0.66 J/m² behind: contact potential +2.32 eV and work of separation 2.46 J/m², with a bare work function of 2.83 eV for LaMg₃ and Co–Mg nearest across (its joined cell's furthest atom, of Mg, moved 1.55 Å; less sure, for a rearranged joined cell)", "another pair of endings ties with the first, in this ranking or in the potential's alone, so its values could have come first"], "bonding": "shortest distance across 2.56 Å (Co–La, the film's atom first); contacts within 1.17 times their covalent radii and 0.7 Å of both atoms' shortest: Co–La 4.1 per nm² at 2.56 Å, Pt–Mg 8.3 per nm² at 2.56–2.57 Å, Co–Mg 4.1 per nm² at 2.64 Å", "structure": {"cell_A": [[5.282, 0.0, 0.0], [-2.641, 4.574, 0.0], [0.0, 0.0, 38.4]], "symbols": "Mg Mg La Mg Mg Mg La Mg Mg Mg La Mg Co Pt Co Pt Co Pt Co Pt Co Pt Co Pt Co Pt Co Pt Co Pt Co Pt Co Pt Co Pt", "substrate_atoms": 12, "positions_from_the_learned_potential_A": [[0.0, 3.06, 7.29], [0.0, 0.01, 7.85], [2.64, 1.53, 9.02], [0.0, 3.06, 10.25], [0.0, 0.0, 11.22], [2.64, 1.52, 12.31], [0.0, 3.05, 13.39], [0.0, 0.0, 14.54], [2.65, 1.52, 15.35], [0.05, 3.03, 16.71], [-2.6, 4.56, 17.9], [2.68, 1.51, 18.18], [-1.36, 3.85, 31.11], [-0.04, 1.57, 31.11], [-0.01, 3.07, 28.93], [2.63, 3.07, 28.93], [1.34, 2.29, 26.75], [-1.3, 2.29, 26.75], [-1.27, 3.8, 24.57], [0.05, 1.51, 24.57], [0.09, 3.02, 22.38], [2.73, 3.02, 22.38], [-2.52, 4.52, 20.2], [-1.2, 2.24, 20.2], [2.6, 1.57, 31.11], [1.28, 3.85, 31.11], [3.95, 0.79, 28.93], [1.31, 0.79, 28.93], [0.02, 0.01, 26.75], [2.66, 0.01, 26.75], [2.69, 1.51, 24.57], [1.37, 3.8, 24.57], [4.05, 0.73, 22.38], [1.41, 0.73, 22.38], [1.44, 2.24, 20.2], [0.12, 4.52, 20.2]], "relaxed_positions_A": [[0.0, 3.06, 7.29], [0.0, 0.01, 7.85], [2.64, 1.53, 9.02], [0.0, 3.06, 10.25], [0.0, 0.0, 11.22], [2.64, 1.52, 12.31], [0.0, 3.05, 13.39], [0.01, -0.0, 14.58], [2.64, 1.53, 15.3], [0.0, 3.06, 16.76], [-2.63, 4.58, 17.96], [2.64, 1.55, 18.08], [-1.31, 3.81, 31.12], [0.01, 1.53, 31.12], [0.04, 3.03, 28.94], [2.68, 3.03, 28.94], [1.4, 2.25, 26.75], [-1.24, 2.25, 26.75], [-1.26, 3.79, 24.62], [0.07, 1.49, 24.57], [0.13, 3.01, 22.37], [2.8, 2.98, 22.44], [-2.58, 4.56, 20.51], [-1.19, 2.27, 20.06], [2.65, 1.53, 31.12], [1.33, 3.81, 31.12], [4.01, 0.74, 28.94], [1.36, 0.74, 28.94], [0.08, -0.04, 26.75], [2.72, -0.04, 26.75], [2.7, 1.5, 24.63], [1.39, 3.78, 24.57], [4.08, 0.75, 22.38], [1.48, 0.7, 22.44], [1.38, 2.27, 20.29], [0.11, 4.52, 20.07]], "largest_force_eV_per_A": 0.032}, "run_times": ["structure search with the learned potential PET-MAD and D3 (36 atoms): 99 s on 16 vCPUs (AMD EPYC).", "r²SCAN+rVV10 relaxation of a slab in our DFT code, 7 runs (12 to 36 atoms): 27 to 965 s each on 16 vCPUs (AMD EPYC, Intel Xeon).", "r²SCAN+rVV10 single point of a slab in our DFT code, 7 runs (12 to 36 atoms): 11 to 683 s each on 16 vCPUs (AMD EPYC, Intel Xeon)."]}